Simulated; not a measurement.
{"material": "amorphous Be₀.₆Ta₀.₄O₁.₆ on GaN", "family": "amorphous insulators on GaN and silicon carbide", "design": {"channel": "GaN", "host": "Be", "guest": "Ta", "share": 0.4, "nitrogen": 0}, "what": "one cell of amorphous Be₀.₆Ta₀.₄O₁.₆", "formula": "Be27Ta18O72", "method": "Quenched from the melt with the learned potential PET-MAD, which also gave the vibrations, and relaxed with its cell in r²SCAN (our DFT code). The gap with vibrations is from one snapshot, so its difference from the gap at rest is noisy. A gap is at Γ. It passes over one filled level for every 20 anions, and up to as many empty ones that are spread over fewer than ten atoms. The optical permittivity is from r²SCAN in VASP.", "check_against_measurements": {"summary": "Barriers for holes were compared with 18 photoemission values from three groups, mostly of simple oxides on GaN. A change of insulator within one group's values was 0.63 eV off, against 1.03 eV for predicting no change, but among the metal oxides alone it was hardly better than predicting no change. Barriers for electrons failed the same check (1.6 eV off, no better than no change), and oxynitrides, the interface's own dipole and the other properties are unchecked.", "properties": {"barrier for holes": {"bar": "missed, with an error in a change of 0.63 eV, where 0.5 was allowed and predicting no change gives 1.03", "least_change_taken_as_resolved": "0.65 eV"}}, "failed": {"barrier for electrons": "an error in a change of 1.63 eV, against a bar of 0.50 and 1.60 for predicting no change"}}, "known_limit": "Against 12 measured cases on GaN and SiC, ten of this method's conduction edges were within about 0.8 eV, as often high as low. MgO's was about 3 eV too low, and that of an oxide of Al and Ti 1.5 eV too high. So a change in the barrier for electrons between insulators was no better than predicting none.", "caveats": ["By our own rule, a cell is partly crystallised if its cations' strongest Bragg peak is over half a perfect crystal's. Glassy ones have 0.15 to 0.4 of it, and some lie between.", "The hybrid's gaps of these glasses can miss those of real films by about 2 eV either way. Silica's is 9.9 eV against a measured 8.9 (Afanas'ev and Stesmans, 2000), and MgO's barriers on GaN are 2.3 eV for holes and 0.1 for electrons, against a measured 1.2 and 2.8 (Supardan and colleagues, 2019)."], "quench_ps": 15.0, "partly_crystallised": false, "density_g_cm3": 5.481, "optical_permittivity_zz": 3.394, "gap_ev": {"r2scan": 4.186, "hse06": 5.32, "dielectric_dependent_pbe0": 6.523, "dielectric_dependent_pbe0_with_vibrations": 6.185}, "cations": {"Be": {"anions_around": 3.593, "median_bond_angstrom": 1.601}, "Ta": {"anions_around": 5.722, "median_bond_angstrom": 1.974}}, "largest_force_left_ev_angstrom": 0.079, "structure_from_learned_potential": {"lattice_angstrom": [[11.38, 0.0, 0.0], [0.0, 11.38, 0.0], [0.0, 0.0, 11.38]], "sites_fractional": [["O", 0.3043, 0.7396, 0.5951], ["O", 0.2044, 0.9151, 0.1864], ["O", 0.5224, 0.0778, 0.3494], ["O", 0.2752, 0.5726, 0.4428], ["O", 0.5493, 0.7981, 0.686], ["O", 0.4591, 0.0552, 0.5646], ["O", 0.6654, 0.2879, 0.8232], ["Ta", 0.2555, 0.6037, 0.9766], ["O", 0.4714, 0.4732, 0.1877], ["O", 0.0351, 0.9611, 0.3598], ["O", 0.4575, 0.5119, 0.6383], ["O", 0.9072, 0.6183, 0.8155], ["O", 0.649, 0.5998, 0.8533], ["O", 0.0317, 0.4095, 0.1092], ["Be", 0.7614, 0.4138, 0.0261], ["O", 0.4445, 0.4201, 0.4246], ["Ta", 0.0232, 0.3923, 0.9411], ["Be", 0.5499, 0.3839, 0.1115], ["O", 0.1282, 0.6079, 0.6939], ["Ta", 0.6613, 0.0659, 0.44], ["O", 0.7723, 0.7573, 0.4236], ["Ta", 0.9563, 0.5078, 0.2192], ["Ta", 0.1916, 0.9211, 0.3556], ["Be", 0.1661, 0.6217, 0.3807], ["Ta", 0.6766, 0.7375, 0.5539], ["O", 0.8525, 0.2152, 0.2203], ["Be", 0.792, 0.8517, 0.3316], ["O", 0.8013, 0.9835, 0.3818], ["O", 0.0985, 0.5461, 0.9183], ["Be", 0.9768, 0.1779, 0.191], ["Be", 0.443, 0.7895, 0.0202], ["Be", 0.7735, 0.0419, 0.858], ["O", 0.7915, 0.4379, 0.1556], ["O", 0.1799, 0.9459, 0.5533], ["Ta", 0.7463, 0.2325, 0.6892], ["Ta", 0.515, 0.2736, 0.8883], ["Be", 0.9855, 0.3374, 0.6667], ["O", 0.9207, 0.6468, 0.1472], ["O", 0.6444, 0.4475, 0.369], ["O", 0.5676, 0.1353, 0.9855], ["Ta", 0.267, 0.9495, 0.8539], ["O", 0.2147, 0.0477, 0.987], ["Be", 0.3863, 0.1237, 0.6635], ["O", 0.0331, 0.4264, 0.7579], ["O", 0.6004, 0.2881, 0.2077], ["Be", 0.8934, 0.7681, 0.0972], ["O", 0.887, 0.4245, 0.3535], ["O", 0.6494, 0.0302, 0.1691], ["O", 0.5298, 0.6804, 0.4769], ["Ta", 0.704, 0.908, 0.0718], ["Be", 0.5198, 0.4326, 0.3134], ["Be", 0.9313, 0.0057, 0.4345], ["Be", 0.356, 0.3835, 0.1281], ["O", 0.7241, 0.2134, 0.4146], ["O", 0.1848, 0.7588, 0.3787], ["O", 0.7752, 0.7818, 0.6886], ["O", 0.6979, 0.575, 0.5857], ["Ta", 0.5753, 0.4658, 0.5388], ["O", 0.2742, 0.4694, 0.0617], ["O", 0.8595, 0.3285, 0.6314], ["Be", 0.9458, 0.992, 0.0479], ["Be", 0.118, 0.8309, 0.1076], ["O", 0.3455, 0.8806, 0.985], ["O", 0.1022, 0.2527, 0.9301], ["O", 0.5665, 0.8378, 0.0304], ["O", 0.7874, 0.8349, 0.1946], ["Be", 0.4316, 0.6058, 0.1699], ["Be", 0.4128, 0.0259, 0.4312], ["O", 0.2133, 0.8193, 0.7676], ["O", 0.9638, 0.0541, 0.5547], ["O", 0.1227, 0.0297, 0.7845], ["O", 0.3687, 0.889, 0.4094], ["O", 0.3862, 0.0607, 0.147], ["Ta", 0.5239, 0.1416, 0.145], ["O", 0.1768, 0.7248, 0.0513], ["Be", 0.5743, 0.5011, 0.9017], ["O", 0.0105, 0.1044, 0.0816], ["Ta", 0.7644, 0.3324, 0.2927], ["O", 0.4027, 0.6808, 0.2753], ["O", 0.8364, 0.1319, 0.7834], ["Ta", 0.2202, 0.2358, 0.3424], ["O", 0.3957, 0.9885, 0.7602], ["O", 0.3141, 0.6046, 0.8165], ["O", 0.8174, 0.0018, 0.9841], ["Ta", 0.3757, 0.7184, 0.4328], ["O", 0.6592, 0.9804, 0.8108], ["Be", 0.0336, 0.5779, 0.7887], ["O", 0.443, 0.2952, 0.055], ["O", 0.3071, 0.3053, 0.2311], ["Be", 0.231, 0.8447, 0.627], ["O", 0.2641, 0.4029, 0.6935], ["Be", 0.2212, 0.2951, 0.6168], ["O", 0.8621, 0.3846, 0.9407], ["O", 0.4397, 0.202, 0.7681], ["O", 0.2789, 0.0826, 0.379], ["O", 0.4642, 0.4337, 0.8526], ["O", 0.0809, 0.2533, 0.6253], ["O", 0.4132, 0.6594, 0.0432], ["Be", 0.2894, 0.9824, 0.0906], ["Be", 0.3756, 0.4811, 0.7454], ["Ta", 0.7739, 0.6989, 0.8328], ["Be", 0.3186, 0.448, 0.4608], ["O", 0.6193, 0.3263, 0.6024], ["Be", 0.1104, 0.1362, 0.9963], ["O", 0.9907, 0.8677, 0.0791], ["O", 0.2315, 0.3397, 0.4725], ["Ta", 0.5597, 0.9567, 0.6813], ["O", 0.7974, 0.7741, 0.9803], ["O", 0.0744, 0.2126, 0.2834], ["O", 0.0809, 0.5538, 0.3111], ["Ta", 0.1062, 0.0834, 0.6317], ["Be", 0.1557, 0.4767, 0.7052], ["O", 0.6259, 0.4205, 0.0023], ["O", 0.6775, 0.0958, 0.6087], ["Be", 0.2463, 0.6774, 0.7139], ["O", 0.2636, 0.1606, 0.6219], ["O", 0.6268, 0.9095, 0.5201]]}, "structure_after_r2scan": {"lattice_angstrom": [[11.642, 0.303, -0.338], [0.303, 11.135, 0.169], [-0.338, 0.169, 10.893]], "sites_fractional": [["O", 0.3054, 0.745, 0.5885], ["O", 0.194, 0.9118, 0.1796], ["O", 0.4952, 0.1044, 0.3601], ["O", 0.2865, 0.58, 0.4258], ["O", 0.5611, 0.8156, 0.6656], ["O", 0.4332, 0.0412, 0.5744], ["O", 0.6892, 0.2117, 0.8291], ["Ta", 0.2611, 0.6063, 0.9719], ["O", 0.4958, 0.4731, 0.1801], ["O", 0.0387, 0.024, 0.3298], ["O", 0.4276, 0.4906, 0.6108], ["O", 0.9235, 0.628, 0.8422], ["O", 0.6642, 0.5951, 0.8633], ["O", 0.0283, 0.4495, 0.0911], ["Be", 0.7757, 0.3849, 0.0261], ["O", 0.463, 0.4169, 0.4119], ["Ta", 0.0126, 0.4055, 0.9233], ["Be", 0.5707, 0.3742, 0.1113], ["O", 0.1267, 0.6169, 0.676], ["Ta", 0.6546, 0.0377, 0.4094], ["O", 0.7835, 0.7373, 0.4196], ["Ta", 0.9528, 0.5083, 0.227], ["Ta", 0.1785, 0.9296, 0.3521], ["Be", 0.1635, 0.6274, 0.3844], ["Ta", 0.6813, 0.7342, 0.5417], ["O", 0.8844, 0.181, 0.2972], ["Be", 0.7946, 0.8456, 0.3276], ["O", 0.8097, 0.9725, 0.3853], ["O", 0.1297, 0.5295, 0.8873], ["Be", 0.0065, 0.1509, 0.2328], ["Be", 0.4398, 0.7935, 0.024], ["Be", 0.763, 0.0747, 0.8637], ["O", 0.8122, 0.3939, 0.1639], ["O", 0.1669, 0.9553, 0.5451], ["Ta", 0.7559, 0.2001, 0.6479], ["Ta", 0.5432, 0.2529, 0.8865], ["Be", 0.9784, 0.3557, 0.6389], ["O", 0.8886, 0.6503, 0.1639], ["O", 0.6645, 0.4352, 0.3926], ["O", 0.5743, 0.1143, 0.0185], ["Ta", 0.249, 0.9545, 0.8535], ["O", 0.2016, 0.055, 0.988], ["Be", 0.3714, 0.116, 0.6734], ["O", 0.0163, 0.4447, 0.7365], ["O", 0.6141, 0.289, 0.2304], ["Be", 0.8693, 0.7838, 0.105], ["O", 0.8936, 0.4231, 0.3742], ["O", 0.6339, 0.0338, 0.2177], ["O", 0.5315, 0.6627, 0.4774], ["Ta", 0.6764, 0.9472, 0.0581], ["Be", 0.5485, 0.4076, 0.3092], ["Be", 0.916, 0.0629, 0.394], ["Be", 0.3826, 0.3878, 0.1288], ["O", 0.728, 0.1938, 0.454], ["O", 0.1545, 0.7689, 0.3765], ["O", 0.7765, 0.78, 0.6831], ["O", 0.694, 0.5702, 0.6038], ["Ta", 0.5769, 0.4634, 0.5447], ["O", 0.2863, 0.4769, 0.0789], ["O", 0.8566, 0.3167, 0.6278], ["Be", 0.9333, 0.0015, 0.063], ["Be", 0.1056, 0.8273, 0.1028], ["O", 0.3294, 0.8759, 0.9929], ["O", 0.0861, 0.2589, 0.929], ["O", 0.5529, 0.852, 0.0423], ["O", 0.7747, 0.8567, 0.1855], ["Be", 0.4438, 0.6059, 0.164], ["Be", 0.3975, 0.03, 0.4344], ["O", 0.2085, 0.8201, 0.763], ["O", 0.952, 0.0873, 0.5331], ["O", 0.1011, 0.0356, 0.7762], ["O", 0.3528, 0.8939, 0.3969], ["O", 0.3803, 0.0487, 0.1454], ["Ta", 0.4939, 0.1482, 0.1751], ["O", 0.166, 0.7224, 0.0382], ["Be", 0.5936, 0.4888, 0.894], ["O", 0.0065, 0.1086, 0.0965], ["Ta", 0.7825, 0.3185, 0.3231], ["O", 0.4073, 0.6909, 0.2624], ["O", 0.8386, 0.088, 0.7515], ["Ta", 0.2421, 0.2572, 0.3382], ["O", 0.3843, 0.9853, 0.7797], ["O", 0.3227, 0.5995, 0.8074], ["O", 0.8091, 0.035, 0.0004], ["Ta", 0.3815, 0.7191, 0.426], ["O", 0.6476, 0.9791, 0.8499], ["Be", 0.0293, 0.5956, 0.7644], ["O", 0.4612, 0.2945, 0.0484], ["O", 0.3568, 0.2834, 0.2282], ["Be", 0.2274, 0.8497, 0.6215], ["O", 0.2589, 0.3964, 0.7162], ["Be", 0.2175, 0.3045, 0.6193], ["O", 0.8574, 0.3835, 0.9253], ["O", 0.4589, 0.1823, 0.7661], ["O", 0.2674, 0.0958, 0.3825], ["O", 0.4913, 0.4192, 0.8344], ["O", 0.0786, 0.2773, 0.5966], ["O", 0.4195, 0.6585, 0.0306], ["Be", 0.2792, 0.9754, 0.091], ["Be", 0.3741, 0.4703, 0.7424], ["Ta", 0.7787, 0.7001, 0.8387], ["Be", 0.3515, 0.4575, 0.4826], ["O", 0.621, 0.3219, 0.6284], ["Be", 0.095, 0.1407, 0.005], ["O", 0.9774, 0.867, 0.0883], ["O", 0.2602, 0.3495, 0.4787], ["Ta", 0.5479, 0.9704, 0.7047], ["O", 0.7804, 0.7988, 0.9731], ["O", 0.098, 0.2551, 0.267], ["O", 0.0779, 0.5517, 0.3213], ["Ta", 0.0922, 0.0999, 0.618], ["Be", 0.1576, 0.4835, 0.7346], ["O", 0.6442, 0.3926, 0.9973], ["O", 0.6535, 0.0497, 0.6006], ["Be", 0.2456, 0.6757, 0.7023], ["O", 0.251, 0.1632, 0.6394], ["O", 0.6104, 0.884, 0.4432]]}, "run_times": ["r²SCAN and HSE06 on the channel's crystal in our DFT code (4 atoms): 11 s on 16 vCPUs (Intel Xeon).", "melt, quench and vibrations of the glass with PET-MAD, 6 runs (117 atoms): 2,863 to 4,003 s each on 4 vCPUs (AMD EPYC).", "r²SCAN relaxation of the glass in our DFT code, 6 runs (117 atoms): 340 to 501 s each on 16 vCPUs (AMD EPYC, Intel Xeon).", "levels of the glass in our DFT code, once with HSE06 and twice with dielectric-dependent PBE0, 6 runs (117 atoms): 192 to 860 s each on 16 vCPUs (AMD EPYC, Intel Xeon).", "melt and quench of the insulator on the channel with PET-MAD, 10 runs (294 atoms): 1,228 to 2,573 s each on 16 vCPUs (AMD EPYC).", "r²SCAN relaxation of the stack in our DFT code, 10 runs (384 atoms): 313 to 788 s each on 16 vCPUs (AMD EPYC, Intel Xeon)."]}